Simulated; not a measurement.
{"material": "amorphous B₄₆N₂₉C₂₅ at 2.186 g/cm³", "family": "covalent amorphous films", "design": {"base": "B", "second": "C", "second_percent": 25, "third": "N", "third_percent": 29, "fourth": null, "fourth_percent": 0, "packing": 65}, "nominal_atomic_percent": {"B": 46.0, "C": 25.0, "N": 29.0}, "method": "One cell of this glass, which learned potentials quenched from the melt and DFT then relaxed. One cell's values scatter about the glass's. Springs hindered gas molecules from forming while it was hot, and where there is Si they also hinder any O from bonding to C or H. The density is an input. So fast a quench leaves far more dangling bonds than a real film has, and the composition may really crystallise or unmix. VASP then calculated the cells in r²SCAN+rVV10 at one k-point, without spin. A cell counts as relaxed if no force is over 0.15 eV/Å. A learned potential proposes how the ions follow a strain or a field, and directions in which it slides are pinned. That can leave one cell's modulus a fifth too high. The moduli are Voigt's averages, an upper bound. Neighbours are counted within 0.4 Å of the sum of their covalent radii but not across four-membered rings, and their means are over the atoms other than hydrogen. The mean bond length averages each kind of bond's median, and leaves out bonds to hydrogen. The formation energy is from the elements' crystals and molecules, whose runs had their own cutoff and k-meshes, with no correction. The electrons' responses are plain r²SCAN's. The spectrum is of independent electrons on a finer mesh, with the empty bands raised by HSE06's shift. The index is at 633 nm, from ε∞ in a finite field, with that spectrum's dispersion. A defect's absorption can pull a cell's index below √ε∞.", "check_against_measurements": {"summary": "Against measurements on deposited films, at their measured densities, this method's mean error, and its root-mean-square error in a change, were: Young's modulus 15% high and 31% (9 cases, and 4 with no value); index 31% high and 76% (10 cases, and 7 with no value); dielectric constant κ 4% low and 23% (13 cases, and 1 with no value). Over amorphous materials of all sorts, they were 1% high and 2% for 50 bond lengths, and 1% high and 13% for 53 coordination numbers. The index did no better than predicting no change. No formation energy or thermal conductivity was compared.", "properties": {"Young's modulus": {"bar": "missed, with an error in a change of 31%, against a bar of 22% and 143% for predicting no change", "least_change_taken_as_resolved": "37%"}, "dielectric constant κ": {"bar": "missed, with an error in a change of 23%, against a bar of 15% and 40% for predicting no change", "least_change_taken_as_resolved": "27%"}, "mean bond length": {"bar": "missed, with an error in a change of 2.7% among films, against a bar of 2% and 22% for predicting no change", "least_change_taken_as_resolved": "4%"}, "mean coordination number": {"bar": "missed, with an error in a change of 13% (15% among films), against a bar of 10% and 69% for predicting no change", "least_change_taken_as_resolved": "17%"}}, "failed": {"refractive index": "an error in a change of 76%, against a bar of 3.5% and 18% for predicting no change"}}, "atoms_in_the_cell": {"B": 47, "C": 25, "N": 29}, "density_g_per_cm3": 2.186, "youngs_modulus_gpa": 214.252, "mean_coordination": 3.267, "mean_bond_length_angstrom": 1.524, "formation_energy_ev_per_atom": -0.31, "pressure_gpa": -3.0, "bulk_modulus_gpa": 157.633, "shear_modulus_gpa": 84.122, "electronic_dielectric_constant": 6.188, "hse06_gap_between_levels_at_gamma_ev": 1.262, "failures": [], "structure_from_the_learned_potential": {"cubic_cell_side_angstrom": 9.735, "positions_angstrom": {"B": [[9.364, 0.397, 3.087], [3.421, 5.91, 3.574], [7.499, 8.956, 0.601], [7.326, 3.202, 5.958], [5.481, 0.511, 1.543], [3.756, 2.083, 2.66], [3.831, 8.503, 2.977], [7.476, 9.074, 4.239], [7.832, 3.903, 1.971], [4.672, 7.192, 6.907], [2.32, 7.267, 9.487], [8.398, 2.455, 7.936], [6.951, 7.992, 6.43], [4.828, 6.892, 9.374], [9.171, 5.448, 3.518], [2.291, 3.978, 4.409], [0.678, 8.888, 9.247], [0.221, 4.291, 7.982], [8.856, 6.104, 6.183], [1.084, 5.914, 1.892], [6.679, 1.172, 9.158], [3.26, 7.774, 5.358], [3.261, 5.239, 6.324], [5.769, 5.645, 1.746], [9.716, 2.862, 3.568], [1.393, 1.563, 1.587], [7.162, 7.159, 0.425], [1.626, 9.162, 1.653], [5.344, 7.612, 4.545], [3.521, 4.939, 9.002], [2.592, 0.586, 3.553], [2.007, 7.348, 7.274], [8.834, 7.717, 2.578], [8.518, 4.335, 5.72], [9.446, 3.982, 1.089], [3.271, 1.72, 0.016], [0.862, 0.281, 7.191], [8.542, 7.623, 8.168], [5.243, 1.687, 7.906], [3.773, 2.851, 7.448], [0.783, 1.791, 8.932], [3.528, 4.926, 1.679], [5.691, 4.337, 3.254], [1.74, 1.728, 5.214], [4.857, 2.971, 0.421], [6.321, 8.519, 8.007], [9.091, 1.582, 5.399]], "C": [[4.508, 2.303, 3.998], [5.227, 9.126, 2.659], [7.478, 2.846, 9.161], [7.178, 0.611, 6.602], [4.885, 2.269, 6.332], [6.095, 8.62, 3.637], [2.228, 2.002, 2.834], [4.392, 1.689, 1.268], [4.14, 1.641, 5.217], [8.175, 3.279, 0.67], [5.842, 3.149, 5.657], [6.418, 0.372, 7.814], [5.5, 3.257, 4.287], [1.845, 8.873, 6.799], [3.41, 4.344, 7.563], [0.651, 5.119, 0.592], [2.987, 0.704, 5.082], [2.76, 9.161, 5.801], [6.028, 2.679, 9.083], [1.183, 6.757, 8.492], [0.654, 1.288, 6.078], [3.21, 6.761, 6.5], [1.523, 2.804, 4.018], [0.8, 5.345, 8.983], [7.928, 1.849, 6.485]], "N": [[3.063, 4.976, 4.809], [0.468, 0.42, 1.856], [0.102, 2.848, 8.221], [3.886, 7.388, 4.024], [7.311, 9.336, 5.71], [7.416, 8.151, 9.034], [2.527, 9.088, 2.753], [8.201, 7.181, 6.849], [1.829, 8.511, 0.391], [2.427, 5.641, 2.366], [8.753, 8.882, 3.509], [4.591, 5.267, 2.709], [5.13, 7.642, 8.201], [6.7, 4.729, 2.344], [6.684, 0.391, 0.713], [3.469, 6.409, 9.532], [9.123, 4.034, 2.794], [5.699, 7.314, 5.866], [9.348, 4.845, 6.8], [1.842, 1.892, 0.253], [3.765, 1.749, 8.396], [0.389, 0.42, 8.585], [9.734, 6.543, 2.75], [7.967, 7.82, 1.435], [8.629, 5.526, 4.826], [9.013, 1.616, 3.854], [3.946, 4.181, 0.47], [5.915, 6.474, 0.587], [0.08, 7.684, 8.761]]}}, "structure_relaxed_by_dft": {"cubic_cell_side_angstrom": 9.735, "positions_angstrom": {"B": [[9.36, 0.421, 3.107], [3.414, 5.885, 3.588], [7.479, 8.933, 0.572], [7.3, 3.231, 5.905], [5.475, 0.506, 1.564], [3.772, 2.116, 2.682], [3.818, 8.479, 3.02], [7.465, 9.059, 4.237], [7.846, 3.915, 1.976], [4.672, 7.186, 6.941], [2.335, 7.261, 9.478], [8.428, 2.403, 7.916], [6.928, 7.984, 6.439], [4.829, 6.905, 9.371], [9.198, 5.471, 3.483], [2.33, 3.941, 4.458], [0.711, 8.895, 9.243], [0.201, 4.296, 7.952], [8.881, 6.135, 6.151], [1.088, 5.911, 1.859], [6.617, 1.117, 9.14], [3.282, 7.768, 5.378], [3.282, 5.238, 6.341], [5.78, 5.63, 1.732], [9.715, 2.862, 3.553], [1.399, 1.575, 1.618], [7.164, 7.151, 0.426], [1.658, 9.158, 1.672], [5.327, 7.534, 4.543], [3.522, 4.936, 9.008], [2.563, 0.595, 3.612], [2.024, 7.339, 7.266], [8.833, 7.745, 2.572], [8.479, 4.381, 5.668], [9.456, 3.978, 1.062], [3.269, 1.737, 0.035], [0.847, 0.241, 7.137], [8.56, 7.647, 8.132], [5.239, 1.686, 7.926], [3.748, 2.856, 7.466], [0.804, 1.8, 8.935], [3.53, 4.911, 1.687], [5.725, 4.378, 3.276], [1.704, 1.638, 5.208], [4.862, 2.992, 0.448], [6.336, 8.511, 7.962], [9.008, 1.561, 5.379]], "C": [[4.544, 2.319, 4.027], [5.224, 9.084, 2.663], [7.463, 2.79, 9.213], [7.122, 0.651, 6.577], [4.887, 2.311, 6.368], [6.087, 8.543, 3.618], [2.233, 2.03, 2.869], [4.416, 1.709, 1.301], [4.19, 1.65, 5.222], [8.189, 3.254, 0.681], [5.814, 3.251, 5.711], [6.386, 0.379, 7.808], [5.514, 3.319, 4.339], [1.87, 8.857, 6.779], [3.389, 4.333, 7.581], [0.648, 5.124, 0.56], [3.013, 0.743, 5.132], [2.838, 9.164, 5.835], [6.036, 2.699, 9.127], [1.176, 6.767, 8.458], [0.562, 1.152, 5.965], [3.234, 6.753, 6.534], [1.509, 2.804, 4.052], [0.796, 5.35, 8.948], [7.885, 1.882, 6.466]], "N": [[3.098, 4.959, 4.828], [0.49, 0.42, 1.879], [0.078, 2.85, 8.214], [3.851, 7.347, 4.039], [7.242, 9.386, 5.685], [7.417, 8.137, 9.016], [2.543, 9.122, 2.794], [8.233, 7.211, 6.808], [1.846, 8.492, 0.405], [2.424, 5.615, 2.366], [8.733, 8.899, 3.519], [4.616, 5.258, 2.715], [5.11, 7.685, 8.223], [6.735, 4.755, 2.35], [6.634, 0.353, 0.686], [3.473, 6.406, 9.526], [9.166, 4.045, 2.762], [5.703, 7.259, 5.856], [9.294, 4.842, 6.781], [1.838, 1.909, 0.28], [3.766, 1.744, 8.414], [0.444, 0.429, 8.553], [0.015, 6.564, 2.717], [7.949, 7.819, 1.435], [8.664, 5.549, 4.787], [8.949, 1.656, 3.827], [3.967, 4.18, 0.489], [5.918, 6.463, 0.576], [0.086, 7.715, 8.739]]}}, "run_times": ["melt and quenches on learned NEPs in LAMMPS, and an anneal on PET-MAD-S 1.6, 6 runs (99 to 101 atoms): 6,233 to 6,717 s each on 4 vCPUs (AMD EPYC).", "r²SCAN+rVV10 relaxation in VASP, 6 runs (99 to 101 atoms): 262 to 719 s each on 16 vCPUs (AMD EPYC).", "r²SCAN response to a field in VASP, 4 runs (99 to 101 atoms): 572 to 2,295 s each on 16 vCPUs (AMD EPYC, Intel Xeon).", "r²SCAN+rVV10 force constants in VASP, with no result: 370 s on 16 vCPUs (AMD EPYC).", "r²SCAN+rVV10 elastic constants in VASP, 6 runs (99 to 101 atoms): 378 to 636 s each on 16 vCPUs (AMD EPYC, Intel Xeon).", "HSE06 levels in VASP, 4 runs (99 to 101 atoms): 39 to 105 s each on 16 vCPUs (AMD EPYC, Intel Xeon).", "r²SCAN optical spectrum in VASP, 4 runs (99 to 101 atoms): 293 to 513 s each on 16 vCPUs (AMD EPYC).", "r²SCAN+rVV10 force constants in VASP, 3 runs (99 to 101 atoms): 329 to 702 s each on 16 vCPUs (AMD EPYC, Intel Xeon).", "a step, with no result: 6,625 s on 16 vCPUs (AMD EPYC)."]}